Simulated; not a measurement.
{"formula": "BaCa6V4O17", "space_group": "R-3m", "property": "band gap under pressure", "method": {"name": "r²SCAN, from cells of slightly less and more volume with the shape and atoms relaxed, at 0 K", "program": "dft", "known_error": "In our tests of r²SCAN on nine mostly stiff crystals without moments, the gap's dE/d ln V was on average 1.0 eV from the measured one and its dE/dP 7 meV per GPa, though a soft crystal's error per GPa can be many times that."}, "notes": ["The remaining notes are on the crystal's structure and ground state.", "In our tests on thirteen oxides of pentavalent V, the gap in r²SCAN was from 13% narrower than the measured one to 30% wider, and more often wider."], "caution": "Some of these results are doubtful; see the notes after them.", "structure": {"cell": {"a": 7.245, "c": 26.159}, "sites": [["Ba", "3a", 0, 0, 0], ["Ca", "18h", 0.1528, 0.8472, 0.4373], ["V", "6c", 0, 0, 0.1353], ["V", "6c", 0, 0, 0.3173], ["O", "3b", 0, 0, 0.5], ["O", "6c", 0, 0, 0.2009], ["O", "6c", 0, 0, 0.3842], ["O", "18h", 0.1256, 0.8744, 0.7074], ["O", "18h", 0.1287, 0.8713, 0.1159]], "relaxed_in": "r²SCAN", "starting_structure": "a guess, made by putting other elements into another crystal's structure, and relaxing or resizing it with learned potentials"}, "values": {"gap_slope_with_pressure_meV_per_GPa": 11.0, "gap_slope_with_log_volume_eV": -0.98, "least_direct_gap_slope_with_log_volume_eV": -0.97, "hydrostatic_bulk_modulus_GPa": 89.1}, "ground_state": {"method": "r²SCAN", "program": "dft", "energy_above_hull_meV_per_atom": 0, "band_gap_eV": 2.89, "magnetic_order": "none"}, "notes_on_the_results": {"notes": ["With 2% less and more volume (steps of 0.02 in ln V), and the shape and atoms relaxed, the pressure changes by +1.86 and −1.70 GPa, which is a bulk modulus of 89.1 GPa. Each 1% of volume changes a by 0.27% and c by 0.47%.", "The r²SCAN gap changes by +20 meV when squeezed and by −19 meV when stretched, so dE/d ln V is −0.98 eV and dE/dP is 11.0 meV per GPa.", "The gap stays direct, so the least direct gap has nearly the same slope.", "A slope of under 1 eV in the volume is within the method's error, so even its sign is unsure."]}, "run_times": {"this_property": ["r²SCAN relaxation in a fixed cell, 5 runs (28 atoms, 108 k-points): from 14 s (3 steps) to 22 s (2 steps) on 16 vCPUs (AMD EPYC), summing to 98 s.", "r²SCAN single point with band energies, 3 runs (28 atoms, 25 k-points): from 13 s (bands at 13 k-points) to 16 s (bands at 14 k-points) on 4 vCPUs (AMD EPYC), summing to 43 s.", "Together these used 29 vCPU-minutes."]}}